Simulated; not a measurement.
{"formula": "C11H17NO3S", "space_group": "P-1", "property": "electric field gradients and quadrupole couplings", "method": {"name": "r²SCAN+rVV10", "program": "dft", "known_error": "In our tests on 74 crystals, 83 quadrupole couplings of various elements lay typically 10% from the measured ones, and within 25% four times in five, though small ones can be far off."}, "notes": ["The gradients are for atoms at rest. Vzz is the tensor's principal value of largest size. A coupling is the size of eQVzz/h, for the isotope's tabulated quadrupole moment Q (Stone, IAEA, INDC(NDS)-0833, 2021). A site's number counts its element's sites in the structure's order.", "Our tests had no ²H, and no ¹⁴N in a molecule. Where water or a CH₃, NH₃ or NH₄ group turns, a measured coupling is an average, and can be far smaller.", "The remaining notes are on the crystal's structure and ground state.", "In a crystal of molecules, the gap in r²SCAN+rVV10 was typically 35 to 45% narrower than by G₀W₀ in our tests."], "caution": "Some of these results are doubtful; see the notes after them.", "values": {"sites": {"C1": {"Vzz_1e21_V_per_m2": 2.66, "asymmetry": 0.15}, "C2": {"Vzz_1e21_V_per_m2": -2.07, "asymmetry": 0.22}, "C3": {"Vzz_1e21_V_per_m2": -0.98, "asymmetry": 0.99}, "C4": {"Vzz_1e21_V_per_m2": 3.12, "asymmetry": 0.16}, "C5": {"Vzz_1e21_V_per_m2": 3.42, "asymmetry": 0.08}, "C6": {"Vzz_1e21_V_per_m2": 3.07, "asymmetry": 0.15}, "C7": {"Vzz_1e21_V_per_m2": 3.36, "asymmetry": 0.21}, "C8": {"Vzz_1e21_V_per_m2": 0.5, "asymmetry": 0.35}, "C9": {"Vzz_1e21_V_per_m2": 3.84, "asymmetry": 0.19}, "C10": {"Vzz_1e21_V_per_m2": 2.59, "asymmetry": 0.16}, "C11": {"Vzz_1e21_V_per_m2": 0.75, "asymmetry": 0.58}, "H1": {"Vzz_1e21_V_per_m2": 2.81, "asymmetry": 0.21, "isotope": "2H", "quadrupole_coupling_size_MHz": 0.194, "highest_NQR_line_MHz": 0.156}, "H2": {"Vzz_1e21_V_per_m2": 2.86, "asymmetry": 0.07, "isotope": "2H", "quadrupole_coupling_size_MHz": 0.198, "highest_NQR_line_MHz": 0.152}, "H3": {"Vzz_1e21_V_per_m2": 2.69, "asymmetry": 0.04, "isotope": "2H", "quadrupole_coupling_size_MHz": 0.186, "highest_NQR_line_MHz": 0.141}, "H4": {"Vzz_1e21_V_per_m2": 2.71, "asymmetry": 0.04, "isotope": "2H", "quadrupole_coupling_size_MHz": 0.187, "highest_NQR_line_MHz": 0.142}, "H5": {"Vzz_1e21_V_per_m2": 2.61, "asymmetry": 0.06, "isotope": "2H", "quadrupole_coupling_size_MHz": 0.18, "highest_NQR_line_MHz": 0.138}, "H6": {"Vzz_1e21_V_per_m2": 2.8, "asymmetry": 0.03, "isotope": "2H", "quadrupole_coupling_size_MHz": 0.193, "highest_NQR_line_MHz": 0.146}, "H7": {"Vzz_1e21_V_per_m2": 2.78, "asymmetry": 0.07, "isotope": "2H", "quadrupole_coupling_size_MHz": 0.192, "highest_NQR_line_MHz": 0.148}, "H8": {"Vzz_1e21_V_per_m2": 2.87, "asymmetry": 0.05, "isotope": "2H", "quadrupole_coupling_size_MHz": 0.198, "highest_NQR_line_MHz": 0.151}, "H9": {"Vzz_1e21_V_per_m2": 2.78, "asymmetry": 0.04, "isotope": "2H", "quadrupole_coupling_size_MHz": 0.192, "highest_NQR_line_MHz": 0.146}, "H10": {"Vzz_1e21_V_per_m2": 2.79, "asymmetry": 0.03, "isotope": "2H", "quadrupole_coupling_size_MHz": 0.193, "highest_NQR_line_MHz": 0.146}, "H11": {"Vzz_1e21_V_per_m2": 2.62, "asymmetry": 0.06, "isotope": "2H", "quadrupole_coupling_size_MHz": 0.181, "highest_NQR_line_MHz": 0.138}, "H12": {"Vzz_1e21_V_per_m2": 3.58, "asymmetry": 0.16, "isotope": "2H", "quadrupole_coupling_size_MHz": 0.247, "highest_NQR_line_MHz": 0.196}, "H13": {"Vzz_1e21_V_per_m2": 2.78, "asymmetry": 0.02, "isotope": "2H", "quadrupole_coupling_size_MHz": 0.192, "highest_NQR_line_MHz": 0.145}, "H14": {"Vzz_1e21_V_per_m2": 2.61, "asymmetry": 0.07, "isotope": "2H", "quadrupole_coupling_size_MHz": 0.181, "highest_NQR_line_MHz": 0.138}, "H15": {"Vzz_1e21_V_per_m2": 2.86, "asymmetry": 0.06, "isotope": "2H", "quadrupole_coupling_size_MHz": 0.198, "highest_NQR_line_MHz": 0.151}, "H16": {"Vzz_1e21_V_per_m2": 2.8, "asymmetry": 0.03, "isotope": "2H", "quadrupole_coupling_size_MHz": 0.194, "highest_NQR_line_MHz": 0.147}, "H17": {"Vzz_1e21_V_per_m2": 2.75, "asymmetry": 0.02, "isotope": "2H", "quadrupole_coupling_size_MHz": 0.19, "highest_NQR_line_MHz": 0.144}, "O1": {"Vzz_1e21_V_per_m2": 11.9, "asymmetry": 0.13, "isotope": "17O", "quadrupole_coupling_size_MHz": 7.38, "highest_NQR_line_MHz": 2.21}, "O2": {"Vzz_1e21_V_per_m2": -16.9, "asymmetry": 0.87, "isotope": "17O", "quadrupole_coupling_size_MHz": 10.5, "highest_NQR_line_MHz": 2.83}, "O3": {"Vzz_1e21_V_per_m2": 11.8, "asymmetry": 0.15, "isotope": "17O", "quadrupole_coupling_size_MHz": 7.31, "highest_NQR_line_MHz": 2.18}, "N": {"Vzz_1e21_V_per_m2": -10.1, "asymmetry": 0.4, "Vzz_axis": "at 79° to the line to its nearest atom, an H", "isotope": "14N", "quadrupole_coupling_size_MHz": 4.97, "highest_NQR_line_MHz": 4.22}, "S": {"Vzz_1e21_V_per_m2": 2.45, "asymmetry": 0.57, "isotope": "33S", "quadrupole_coupling_size_MHz": 4.11, "highest_NQR_line_MHz": 2.16}}}, "structure": {"cell": {"a": 6.164, "b": 6.72, "c": 14.316, "alpha": 97.74, "beta": 99.24, "gamma": 98.76}, "sites": [["C", "2i", -0.0178, 0.2529, 0.4677], ["C", "2i", 0.0246, 0.9588, 0.6823], ["C", "2i", 0.1141, 0.3554, 0.1016], ["C", "2i", 0.1324, 0.8449, 0.6223], ["C", "2i", 0.1069, 0.7631, 0.8843], ["C", "2i", 0.1994, 0.0284, 0.3458], ["C", "2i", 0.2068, 0.2446, 0.4974], ["C", "2i", 0.3003, 0.3864, 0.1888], ["C", "2i", 0.2992, 0.7567, 0.9641], ["C", "2i", 0.3127, 0.132, 0.4347], ["C", "2i", 0.3345, 0.354, 0.5931], ["H", "2i", -0.0395, 0.0359, 0.9046], ["H", "2i", 0.104, 0.6633, 0.4843], ["H", "2i", 0.0827, 0.5038, 0.0856], ["H", "2i", 0.1641, 0.2767, 0.0386], ["H", "2i", 0.1477, 0.6921, 0.8172], ["H", "2i", 0.2481, 0.4599, 0.2524], ["H", "2i", 0.2833, 0.9398, 0.2985], ["H", "2i", 0.3056, 0.8358, 0.6464], ["H", "2i", 0.2242, 0.4012, 0.6409], ["H", "2i", 0.3479, 0.2422, 0.2041], ["H", "2i", 0.3161, 0.5967, 0.965], ["H", "2i", 0.3831, 0.8632, 0.1031], ["H", "2i", 0.4497, 0.4843, 0.1779], ["H", "2i", 0.455, 0.84, 0.9504], ["H", "2i", 0.4871, 0.1238, 0.4574], ["H", "2i", 0.4384, 0.2581, 0.6286], ["H", "2i", 0.4477, 0.4908, 0.5852], ["O", "2i", 0.1211, 0.2922, 0.8085], ["O", "2i", 0.2515, 0.8457, 0.0529], ["O", "2i", 0.4034, 0.0659, 0.7949], ["N", "2i", 0.0856, 0.9765, 0.8769], ["S", "2i", 0.1731, 0.0899, 0.795]], "relaxed_in": "r²SCAN+rVV10", "starting_structure": "a measured one from the Crystallography Open Database"}, "ground_state": {"method": "r²SCAN+rVV10", "program": "dft", "energy_above_hull_meV_per_atom": 161, "magnetic_order": "none"}, "notes_on_the_results": {"notes": ["By Löwdin's projections, N's p orbital along the axis of Vzz holds 1.76 electrons, and the two across it 1.25 each on average. These counts move charge from anions to cations, so they compare only between sites with like neighbours, and to about 0.03 electron. In our tests such counts followed large changes of a gradient, but not always those of about 10%.", "Where the asymmetry is near 1, Vzz's sign and axis say little.", "The remaining notes are on the crystal's structure and ground state.", "The crystal's relaxation moved far from the starting structure.", "Its volume ends 7% smaller than in the measured structure from which it began. The calculation leaves out thermal and zero-point expansion."]}, "run_times": {"this_property": ["r²SCAN+rVV10 single point with electric field gradients (66 atoms, 72 k-points): 25 s on 16 vCPUs (AMD EPYC).", "r²SCAN+rVV10 single point (66 atoms, 72 k-points): 36 s on 16 vCPUs (AMD EPYC).", "Together these used 16 vCPU-minutes."]}}